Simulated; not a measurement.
{"formula": "BaAgAs", "space_group": "P6_3/mmc", "property": "band gap", "method": {"name": "HSE06, without phonons or spin–orbit coupling, but for the values that name the coupling", "program": "dft", "known_error": "In our tests on 80 compounds of Cu or Ag, HSE06 missed the measured gap by 0.35 eV on average, and was usually too narrow."}, "structure": {"cell": {"a": 4.608, "c": 8.907}, "sites": [["Ba", "2a", 0, 0, 0], ["Ag", "2c", "1/3", "2/3", 0.25], ["As", "2d", "1/3", "2/3", 0.75]], "relaxed_in": "r²SCAN+rVV10", "starting_structure": "a measured one from the Crystallography Open Database"}, "values": {"band_gap_eV": 0.69, "gap_type": "direct", "valence_top_at": "Γ", "conduction_bottom_at": "Γ", "least_direct_gap_eV": 0.69, "band_gap_with_spin_orbit_eV": 0.64}, "ground_state": {"method": "r²SCAN+rVV10", "program": "dft", "energy_above_hull_meV_per_atom": 0, "band_gap_eV": 0.39, "magnetic_order": "none"}, "notes_on_the_results": {"notes": ["The gap with spin–orbit coupling is HSE06's, less the 0.05 eV that the coupling takes from the gap in r²SCAN on this structure."]}, "run_times": {"this_property": ["HSE06 single point (6 atoms, 108 k-points): 13 s on 16 vCPUs (AMD EPYC).", "r²SCAN single point, 2 runs (6 atoms): 4 s (75 k-points) and 5 s (320 k-points) on 4 vCPUs (AMD EPYC).", "r²SCAN single point with band energies, 2 runs (6 atoms, 196 k-points): 5 s (bands at 3 k-points) and 9 s (bands at 76 k-points) on 4 vCPUs (AMD EPYC).", "r²SCAN+SOC single point with band energies (6 atoms, 108 k-points, with a search for the band edges): 38 s on 16 vCPUs (Intel Xeon).", "Together these used 15 vCPU-minutes.", "Of these, the runs added for a study of the band edges with spin–orbit coupling used 12 vCPU-minutes."]}}